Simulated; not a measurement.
{"formula": "Ni3B7O13Cl", "space_group": "F-43c", "property": "phonon spectrum", "method": {"name": "harmonic phonons by finite displacements in r²SCAN+U", "program": "Our DFT code for the forces and phonopy 4.13 for the interpolation, with our own scripts for the force constants and sums", "known_error": "In our tests of r²SCAN, 11 of 136 crystals with a measured structure had an imaginary mode, and in 7 crystals whose lowest mode was at 20i to 73i cm⁻¹, VASP's lay within 9 cm⁻¹ of it."}, "notes": ["The force constants are from frozen waves at 4 distinct wavevectors, on a superlattice that is at least 16 Å across.", "Its magnetic state has less symmetry than its space group, as has any distortion that comes with it, which can split modes, and where it makes two kinds of one named point, the softer is listed.", "The LO–TO splitting is from Born charges and ε∞ found by perturbation theory in our DFT code with PBEsol+U, on the crystal as relaxed in PBEsol+U, with a U of 6.2 eV on Ni, so the longitudinal modes and the highest frequency are less sure than the rest.", "The zone's boundary is listed only where a wave doubles the cell.", "The dispersion's lines are in the reciprocal axes of the conventional cell, and run from Γ up to the wave that doubles the primitive cell. A point with * is interpolated, which is least sure for the lowest branches, and can make a real mode imaginary. At ζ = 0 the longitudinal modes have their shift for that direction. The moments make some equivalent directions unlike. Each line is only one of those, and its indices don't say which. Only the lowest and the highest modes are listed, and … stands for the rest.", "A negative frequency is an imaginary one.", "The remaining notes are on the crystal's structure and ground state.", "In our tests on oxides of divalent Mn or Ni, the gap in r²SCAN with a U was mostly too narrow, by up to 1.8 eV.", "r²SCAN+U can choose the wrong magnetic order, or give one to a crystal that really has none."], "caution": "Some of these results are doubtful; see the notes after them.", "values": {"has_imaginary_modes": true, "most_imaginary_frequency_cm-1": -110, "most_imaginary_at": "X", "highest_frequency_cm-1": 1300, "optical_frequencies_at_gamma_cm-1": [-110, -109, -109, 47, 47, 83, 83, 83, 145, 147, 147, 147, 192, 192, 192, 196, 196, 196, 211, 211, 211, 232, 232, 232, 243, 243, 262, 262, 262, 272, 272, 272, 314, 314, 314, 341, 341, 341, 356, 356, 356, 376, 383, 383, 383, 400, 414, 414, 414, 420, 420, 458, 458, 458, 466, 466, 487, 487, 487, 508, 508, 508, 526, 526, 526, 567, 567, 567, 587, 587, 587, 612, 612, 612, 623, 623, 623, 623, 632, 632, 656, 688, 688, 688, 689, 689, 689, 732, 765, 765, 815, 815, 815, 827, 827, 827, 886, 886, 897, 897, 897, 901, 951, 974, 974, 974, 979, 979, 979, 983, 983, 983, 988, 988, 988, 1004, 1004, 1069, 1071, 1071, 1071, 1078, 1078, 1078, 1114, 1114, 1114, 1167, 1167, 1167, 1174, 1174, 1196, 1196, 1196, 1196, 1248, 1248, 1268, 1268, 1268], "frequencies_at_zone_boundary_cm-1": {"X": [-110, -110, -107, 36, 84, 84, 89, 93, 117, 125, 125, 129, 129, 133, 163, 163, 169, 169, 198, 221, 221, 223, 226, 239, 248, 248, 248, 252, 267, 270, 270, 286, 286, 286, 294, 297, 302, 308, 308, 325, 326, 326, 331, 347, 347, 360, 386, 391, 391, 406, 406, 410, 412, 433, 446, 462, 462, 469, 469, 476, 483, 505, 505, 518, 523, 530, 530, 537, 556, 556, 559, 565, 567, 575, 575, 582, 619, 619, 633, 634, 647, 648, 648, 655, 657, 670, 670, 733, 733, 746, 769, 778, 784, 793, 795, 795, 840, 840, 865, 873, 879, 879, 880, 888, 896, 950, 958, 958, 975, 979, 983, 983, 986, 987, 987, 990, 993, 993, 993, 1020, 1055, 1060, 1060, 1092, 1092, 1113, 1137, 1137, 1139, 1139, 1154, 1154, 1170, 1171, 1184, 1204, 1204, 1208, 1212, 1231, 1251, 1257, 1257, 1300], "L": [-82, -82, -81, -81, -15, -15, 103, 103, 103, 103, 133, 133, 155, 155, 155, 155, 202, 202, 202, 202, 205, 205, 214, 214, 245, 245, 246, 246, 246, 246, 280, 280, 287, 287, 287, 287, 318, 318, 318, 318, 342, 342, 354, 354, 354, 354, 357, 357, 413, 413, 413, 413, 426, 426, 464, 464, 474, 474, 474, 474, 498, 498, 498, 498, 528, 528, 533, 533, 533, 533, 584, 584, 586, 586, 586, 586, 616, 616, 628, 628, 628, 628, 652, 652, 674, 674, 711, 711, 711, 711, 782, 782, 791, 791, 791, 791, 852, 852, 852, 852, 862, 862, 923, 923, 929, 929, 929, 929, 983, 983, 983, 983, 984, 984, 996, 996, 996, 996, 1012, 1012, 1066, 1066, 1075, 1075, 1075, 1075, 1146, 1146, 1147, 1147, 1147, 1147, 1166, 1166, 1193, 1193, 1193, 1193, 1251, 1251, 1251, 1251, 1267, 1267]}, "dispersion_cm-1": {"(ζ, 0, 0)": {"ζ = 0": [-110, -109, -92, 0, 0, 0, 47, 47, 83, 83, 83, 145, 147, 147, 148, 192, 192, 192, 196, 196, 198, 211, 211, 211, 232, 232, "…", 1196, 1196, 1196, 1248, 1248, 1262, 1268, 1268, 1268], "ζ = 1/2*": [-110, -109, -76, -45, 43, 72, 72, 84, 84, 104, 108, 138, 143, 143, 172, 175, 175, 192, 192, "…", 1222, 1240, 1262, 1263, 1263, 1287], "ζ = 1": [-110, -110, -107, 36, 84, 84, 89, 93, 117, 125, 125, 129, 129, 133, 163, 163, 169, 169, 198, "…", 1212, 1231, 1251, 1257, 1257, 1300]}, "(ζ, ζ, 0)": {"ζ = 0": [-110, -109, -92, 0, 0, 0, 47, 47, 83, 83, 83, 145, 147, 147, 148, 192, 192, 192, 196, 196, 198, 211, 211, 211, 232, 232, "…", 1196, 1196, 1196, 1248, 1248, 1262, 1268, 1268, 1268], "ζ = 1/2*": [-108, -83, -81, -65, -38, 85, 86, 91, 100, 116, 124, 134, 144, 154, 161, "…", 1250, 1251, 1252, 1274, 1275], "ζ = 1": [-110, -110, -107, 36, 84, 84, 89, 93, 117, 125, 125, 129, 129, 133, 163, 163, 169, 169, 198, "…", 1212, 1231, 1251, 1257, 1257, 1300]}, "(ζ, ζ, ζ)": {"ζ = 0": [-110, -109, -92, 0, 0, 0, 47, 47, 83, 83, 83, 145, 147, 147, 148, 192, 192, 192, 196, 196, 198, 211, 211, 211, 232, 232, "…", 1196, 1196, 1196, 1248, 1248, 1262, 1268, 1268, 1268], "ζ = 1/4*": [-103, -102, -79, -41, -40, 65, 65, 73, 99, 99, 103, 140, 146, 146, 155, 178, 178, 198, "…", 1196, 1196, 1247, 1247, 1262, 1262, 1265, 1268], "ζ = 1/2": [-82, -82, -81, -81, -15, -15, 103, 103, 103, 103, 133, 133, 155, 155, 155, 155, 202, 202, 202, 202, 205, 205, 214, 214, 245, 245, 246, 246, 246, 246, 280, 280, 287, 287, 287, 287, 318, 318, 318, 318, "…", 1147, 1147, 1147, 1147, 1166, 1166, 1193, 1193, 1193, 1193, 1251, 1251, 1251, 1251, 1267, 1267]}}, "density_of_states": {"bin_width_cm-1": 100, "percent_of_modes": [3, 8, 11, 9, 9, 9, 8, 6, 5, 11, 5, 8, 5], "percent_imaginary": 2.9}, "mean_frequency_cm-1": null, "zero_point_energy_meV_per_atom": null, "vibrational_entropy_J_per_K_mol_atoms": null, "isochoric_heat_capacity_J_per_K_mol_atoms": null}, "structure": {"cell": {"a": 11.988}, "sites": [["Ni", "24c", 0, 0.25, 0.25], ["B", "24d", 0.25, 0, 0], ["B", "32e", 0.0805, 0.0805, 0.0805], ["O", "8a", 0, 0, 0], ["O", "96h", 0.0182, 0.0984, 0.1803], ["Cl", "8b", 0.25, 0.25, 0.25]], "relaxed_in": "r²SCAN+U (U = 2.4 eV on Ni)", "starting_structure": "a calculated one from the Materials Cloud three-dimensional crystals database, as copied in the data set Massive Atomic Diversity"}, "ground_state": {"method": "r²SCAN+U", "program": "our DFT code", "energy_above_hull_meV_per_atom": 13, "magnetic_order": "antiferromagnetic"}, "notes_on_the_results": {"notes": ["There are imaginary modes at 4 of the 4 wavevectors that were calculated. The lowest calculated mode is 110i cm⁻¹ at X. It has 58% of its kinetic energy on Ni and 40% on Cl, and moves the atoms mostly across the wavevector. Cl moves furthest. So the crystal would distort at 0 K, unless zero-point motion prevents it. Heat can make such a structure stable, which harmonic phonons can't show.", "The optical frequencies at Γ are without the shift of the longitudinal modes, which takes none above the highest.", "The sums over the modes don't count as values, since they need every mode to be real. With every imaginary mode, which is 2.9% of all, taken as a real one of the same size, the sums over the zone give a mean frequency of 619 cm⁻¹, a zero-point energy of 115.2 meV per atom, and at 298 K an entropy of 11.8 and a heat capacity of 13.4 J/(K·mol of atoms). The lowest gap in the spectrum runs from 438 to 445 cm⁻¹.", "The forces are those of its calculated antiferromagnetic order at 0 K.", "The remaining notes are on the crystal's structure and ground state.", "The crystal lies 13 meV per atom above another structure of this formula, in space group Pca2_1."]}, "run_times": {"this_property": ["Our DFT code, r²SCAN+U single point, 219 runs (spin-polarised): from 44 s (48 atoms, 4×4×4 k-mesh) to 9.8 min (96 atoms, 32 k-points) on 16 vCPUs, summing to 9.8 h.", "Our DFT code, PBEsol+U single point, 4 runs (48 atoms, 3×3×3 k-mesh, spin-polarised): 35 s to 5.9 min each on 4 vCPUs (AMD EPYC), summing to 12 min.", "Our DFT code, PBEsol+U search for the lowest filling of the orbitals (48 atoms, 2×2×2 k-mesh, spin-polarised, light settings): 95 s on 16 vCPUs (AMD EPYC).", "Our DFT code, PBEsol+U relaxation, 2 runs (48 atoms, spin-polarised): 28 s (3×3×3 k-mesh, 7 steps) and 34 s (98 k-points, 2 steps) on 16 vCPUs (AMD EPYC).", "Our DFT code, PBEsol+U single point with band energies, 3 runs (48 atoms, 98 k-points, spin-polarised): from 27 s (bands at 3 k-points) to 64 s (bands at 43 k-points) on 16 vCPUs (AMD EPYC), summing to 2.3 min.", "Our DFT code, PBEsol+U DFPT permittivity and Born charges with their ground state (48 atoms, 3×3×3 k-mesh, spin-polarised): 5.0 min on 16 vCPUs (AMD EPYC).", "phonopy, phonon spectrum and thermal properties from given force constants (48 atoms): 23 s on 4 vCPUs (AMD EPYC).", "phonopy, phonon density of states from given force constants (48 atoms): 10 s on 4 vCPUs (AMD EPYC).", "phonopy, phonon dispersion from given force constants (48 atoms): 3 s on 4 vCPUs (AMD EPYC).", "Together these used 160 vCPU-hours."]}}